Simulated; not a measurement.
{"capacitor": "A film of polar (Pca2₁) Hf₀.₅Zr₀.₅O₂ (001), 8 cation planes thick, at the polar bulk's lattice, between Ni(110) electrodes", "model": "It's a periodic stack at 0 K, which starts as one domain with abrupt, coherent interfaces, though the search may move their outermost anions. One slab of the electrode joins the film's top to the next image's bottom, which shorts the capacitor. The cell's area is 52.8 Å², each plane has 4 of the film's cations, and the electrodes are strained onto it. The alloy is one ordered arrangement, with the same composition in every layer, so its gap can differ from a random alloy's. Unless a change is named, the film starts stoichiometric, with each face ending in half of a plane of O, one for each outermost cation. Polarisation is counted from the cubic fluorite's, with every O kept between its two planes of cations.", "method": "Plane-wave PAW DFT in VASP 6.6.1 at 520 eV, with 3 irreducible k-points, Gaussian smearing of 0.15 eV and collinear spin. For each face the learned potential PET-MAD proposed structures, from a basin-hopping search of the registry and the outermost atoms' places, at one orientation of the electrode. Where it found several low ones, they were ranked by three DFT steps each, in a film of 6 cation planes whose middle was held as in the bulk. The whole stack's atoms and its third cell vector were then relaxed in r²SCAN+rVV10, with PET-MAD proposing the steps. Every other method is a single point on that structure. A barrier is the distance from the Fermi level to the film's band edge, extrapolated to its outermost cations along the straight line of the electrostatic potential at its middle's atoms, whose slope is the field. In a polar (001) fluorite that line is fitted with a tail from each face, which falls to 31% a plane, so its field is the one that the middle would have without the faces' distortions. r²SCAN+rVV10's edges are those of a crystal that repeats the film's middle, on a Γ-centred mesh and without spin–orbit coupling. Each other method's edges are those, moved by its difference from r²SCAN+rVV10 in the bulk. r²SCAN+rVV10, PBEsol, LDA and RPBE, whose gaps are too small, are each self-consistent in the whole stack. The values with HSE06's edges keep r²SCAN+rVV10's potential and Fermi level in the stack. The polarisation is the Berry phase of the crystal that repeats the middle, and the displacement field adds the electrons' response to the film's field, by PBEsol's optical permittivity. A layer's offset is null where it lacks a fifth or more of the bulk's anions. A contact is a pair within 1.2 times the sum of its covalent radii, and isn't a bond where anions lie between two metals.", "known_errors": "These ideal interfaces miss our marks against measured ones, which are rough, oxidised and full of defects. Our 52 barriers with HSE06's edges are a mean of 0.6 eV (28%) off, counting three that we couldn't calculate as wholly wrong, and their changes between electrodes 0.47 eV (94%), with 71% of signs right. In GaN the Fermi level always came out too near the valence band, by up to 1.2 eV. In our own tests, HSE06 in the whole stack differed from its edges alone by a mean of 0.15 eV, and by up to 0.7 (25%). An electrode twice as thick moved two stacks' barriers by up to 0.07 eV (3%), and Quantum ESPRESSO matched VASP's PBEsol barriers to a mean of 0.01 eV (under 1%). The barriers' changes on switching also miss our mark. Eight are a mean of 0.7 eV (130%) from measured ones, which is worse than guessing no change. SrRuO₃'s screening length on BaTiO₃ is 2.1 and 3.4 times two measured ones. An electrode twice as thick moved two stacks' changes by 0.05 eV (14 and 10%). Faces of nearly the same energy can have very different barriers, and the search can miss a lower one. Between HfO₂, Hf₀.₅Zr₀.₅O₂ and ZrO₂ on one electrode, beyond the usual shift between those films, 30% of the barriers differed by over 0.25 eV (14% of their mean), and the worst by 2.5 eV, which can reverse the change on switching. So such a difference may come from the face that was found, and not from the film or electrode.", "numerical_checks": "The relaxation took 10 DFT points, and left a largest force of 0.029 eV/Å. With the faces' tails fitted, r²SCAN+rVV10's voltage across the film, as the top's barrier less the bottom's, is 0.94 V, where a plain line gives 0.58. A finer k-mesh moves PBEsol's barriers by up to 0.003 eV (0.1% of its gap), and the voltage across the film from 0.879 to 0.876 V (by 0%).", "the_film's_bulk": {"lattice": "stress-free", "atoms_in_its_cell": 12, "that_cell's_r²SCAN+rVV10_edges_A": [5.245, 5.035, 5.057], "angles_deg": [90.0, 90.0, 90.0], "gaps_eV": {"r²SCAN+rVV10": 4.59, "PBEsol": 4.03, "LDA": 3.97, "RPBE": 4.14, "TASK": 5.33, "HSE06": 5.75}, "the_polar_phase's_r²SCAN+rVV10_polarisation_across_the_film_uC_per_cm2": 54.7, "its_PBEsol_optical_permittivity": 5.22}, "the_electrodes": {"crystal": "fcc Ni", "face": "Ni(110)", "r²SCAN+rVV10_bulk_a_b_c_A": [3.469, 3.469, 3.469], "principal_strains_to_fit_the_film_percent": [2.6, 0.8], "atomic_planes": 7, "atoms_in_its_first_plane": {"Ni": 6}}, "on_switching": {"about": "The downward state is the upward one inverted. Each polarity has its own lowest interfaces, so these include any change in their bonding or registry, which a real electrode may not follow. The effective screening length is ε₀ times the barrier's change over the displacement field's, and is negative where that bonding outweighs the imperfect screening.", "either_electrode": {"electron_barrier_with_the_polarisation_pointing_away_less_towards_it_eV": {"r²SCAN+rVV10": -0.94, "PBEsol": -0.88, "LDA": -0.87, "RPBE": -0.9, "the_methods_agree_in_sign": "yes", "PBEsol_on_a_finer_k-mesh": -0.88}, "r²SCAN+rVV10_effective_screening_length_A": -0.063}}, "polarised_upwards": {"outcome": "It stays polar, with 116% of the bulk's polarisation across its middle.", "between_the_outermost_cation_planes_A": 17.46, "barriers_at_the_bottom_and_top_eV": {"HSE06's edges on r²SCAN+rVV10's line-up": {"for_electrons": [2.17, 3.11], "for_holes": [3.61, 2.68]}, "r²SCAN+rVV10": {"for_electrons": [1.75, 2.68], "for_holes": [2.88, 1.94]}, "PBEsol": {"for_electrons": [1.53, 2.41], "for_holes": [2.52, 1.64]}, "LDA": {"for_electrons": [1.5, 2.37], "for_holes": [2.5, 1.64]}, "RPBE": {"for_electrons": [1.57, 2.47], "for_holes": [2.6, 1.7]}, "PBEsol_on_a_finer_k-mesh": {"for_electrons": [1.54, 2.41], "for_holes": [2.52, 1.64]}}, "upward_field_in_the_film_MV_per_cm": {"r²SCAN+rVV10": 5.4, "PBEsol": 5.0, "LDA": 5.0, "RPBE": 5.2}, "r²SCAN+rVV10_in_the_middle": {"upward_polarisation_of_its_structure_at_no_field_uC_per_cm2": 63.4, "upward_displacement_field_uC_per_cm2": 65.9, "strain_across_the_film_percent": -0.4}, "r²SCAN+rVV10_cation_planes_from_the_bottom": {"height_A": [0.0, 2.5, 5.03, 7.55, 10.07, 12.58, 15.07, 17.46], "cations'_offset_above_their_layer's_anions_A": [null, 0.33, 0.33, 0.33, 0.34, 0.35, 0.36, null], "that_offset_in_the_bulk_A": [0.29, 0.29, 0.29, 0.29, 0.29, 0.29, 0.29, 0.29], "states_at_the_Fermi_level_per_eV_and_cation": [0.03, 0.0016, 0.00011, 9.8e-06, 2.8e-05, 0.00037, 0.0033, 0.062], "cations'_mean_Bader_charge_e": [2.57, 2.67, 2.67, 2.67, 2.67, 2.67, 2.67, 2.42]}, "r²SCAN+rVV10_interfaces": {"bottom": {"outermost_cations_to_the_electrode's_first_plane_A": 2.66, "that_plane's_buckling_A": 0.2, "outermost_non-metals'_heights_beyond_those_cations_A": {"O": [1.26, 1.26, 1.29, 1.52]}, "contacts_from_the_film_to_the_electrode": [{"pair": "O–Ni", "per_nm2": 15.1, "shortest_and_mean_A": [1.9, 1.97]}, {"pair": "Zr–Ni", "per_nm2": 7.6, "shortest_and_mean_A": [2.75, 3.16]}, {"pair": "Hf–Ni", "per_nm2": 5.7, "shortest_and_mean_A": [2.78, 3.07]}], "Bader_charge_of_the_electrode's_nearer_half_e_per_nm2": 2.49, "outermost_non-metals'_mean_Bader_charges_e": {"O": -1.22}, "mean_moment_in_the_electrode's_first_plane_muB": 0.86, "search": "PET-MAD relaxed 192 structures, and DFT tried 4. In J/m² over the chosen one they had 0.00, 0.00, 0.06, 0.04 in r²SCAN+rVV10, roughly, and 0.00, 0.03, 0.05, 0.06 on PET-MAD."}, "top": {"outermost_cations_to_the_electrode's_first_plane_A": 2.19, "that_plane's_buckling_A": 0.19, "outermost_non-metals'_heights_beyond_those_cations_A": {"O": [-0.19, 0.24, 0.31, 0.61]}, "contacts_from_the_film_to_the_electrode": [{"pair": "O–Ni", "per_nm2": 7.6, "shortest_and_mean_A": [1.96, 1.99]}, {"pair": "Zr–Ni", "per_nm2": 13.3, "shortest_and_mean_A": [2.45, 2.94]}, {"pair": "Hf–Ni", "per_nm2": 15.1, "shortest_and_mean_A": [2.57, 3.12]}], "the_film_is_reconstructed_here": "Its atoms under the outermost cations lie up to 0.6 Å from the bulk's sites.", "Bader_charge_of_the_electrode's_nearer_half_e_per_nm2": -1.5, "outermost_non-metals'_mean_Bader_charges_e": {"O": -1.27}, "mean_moment_in_the_electrode's_first_plane_muB": 0.6, "search": "PET-MAD relaxed 192 structures, and DFT tried 4. In J/m² over the chosen one they had 0.01, 0.00, 0.02, 0.18 in r²SCAN+rVV10, roughly, and -0.00, 0.00, 0.02, 0.07 on PET-MAD."}}, "r²SCAN+rVV10_structure": {"formula": "O64Zr16Hf16Ni42", "cell_A": [[0.002, 5.035, 0.0], [-10.491, 0.0, 0.0], [0.092, -0.817, 29.544]], "only_these_atoms_are_printed": "those from 0.7 Å inside the outermost cations' planes to 3.7 Å outside", "atoms_x_y_z_A": "Ni -3.97 2.71 -2.72; Ni -3.92 0.20 -2.71; Ni -7.34 2.82 -2.69; Ni -0.51 2.71 -2.67; Ni -0.41 0.18 -2.67; Ni -7.59 0.29 -2.52; O -9.28 0.10 -1.52; O -3.96 3.96 -1.29; O -6.77 4.01 -1.26; O -1.11 3.85 -1.26; Zr -2.55 2.87 -0.06; Hf -5.21 5.03 -0.04; Zr -7.79 2.75 0.02; Hf -10.45 0.11 0.07; O -1.72 1.10 0.57; O -4.34 1.74 0.59; O -9.61 1.88 0.64; O -6.92 1.08 0.64; O -5.57 0.75 17.28; Hf -4.92 2.62 17.38; Zr -7.47 0.11 17.42; Hf -10.05 2.64 17.44; Zr -2.29 0.06 17.61; O -8.13 1.99 17.70; O -3.05 1.90 17.77; O -0.37 0.83 18.08; Ni -0.28 4.47 19.56; Ni -7.43 1.97 19.56; Ni -3.70 1.90 19.62; Ni -3.85 4.40 19.68; Ni -0.42 1.89 19.74; Ni -7.38 4.40 19.75; Ni -5.58 3.14 20.68; Ni -5.61 0.67 20.73; Ni -9.14 3.17 20.78; Ni -2.07 3.22 20.79; Ni -9.07 0.66 20.85; Ni -2.11 0.60 20.85"}}, "run_times": ["r²SCAN+rVV10 relaxation of the film's bulk crystal in VASP (12 atoms): 974 s on 32 vCPUs (AMD EPYC).", "r²SCAN+rVV10, PBEsol, LDA, RPBE, TASK band edges of the film's bulk crystal in VASP (12 atoms): 110 s on 32 vCPUs (AMD EPYC).", "HSE06 band edges of the film's bulk crystal in VASP (12 atoms): 2,856 s on 32 vCPUs (AMD EPYC).", "r²SCAN+rVV10 Berry phases and PBEsol optical permittivity of the film's bulk crystal in VASP (12 atoms): 1,084 s on 32 vCPUs (AMD EPYC).", "r²SCAN+rVV10 relaxation of an electrode's bulk crystal in VASP (4 atoms): 412 s on 16 vCPUs (AMD EPYC).", "search for an interface's structure with the learned potential PET-MAD, 2 runs (90 atoms): 345 to 564 s each on 32 vCPUs (AMD EPYC, Intel Xeon).", "first relaxation of a capacitor with the learned potential PET-MAD, 8 runs (114 to 138 atoms): 15 to 23 s each on 8 vCPUs (AMD EPYC).", "r²SCAN+rVV10 relaxation of a capacitor in VASP, with steps from PET-MAD, 8 runs (114 to 138 atoms): 4,964 to 11,059 s each on 32 vCPUs (AMD EPYC, Intel Xeon).", "r²SCAN+rVV10 single point of a capacitor in VASP, with Bader charges by critic2 (138 atoms): 4,232 s on 32 vCPUs (AMD EPYC).", "PBEsol, LDA, RPBE single points of a capacitor in VASP (138 atoms): 4,252 s on 32 vCPUs (AMD EPYC).", "PBEsol single point of a capacitor in VASP (138 atoms): 3,267 s on 32 vCPUs (AMD EPYC).", "single points of a capacitor in VASP, with no result: 3,818 s on 32 vCPUs (AMD EPYC).", "r²SCAN+rVV10 band edges and Berry phase of a crystal that repeats the film's middle in VASP (12 atoms): 87 s on 32 vCPUs (Intel Xeon)."]}